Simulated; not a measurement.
{"formula": "Cr2AlB6", "space_group": "P6/mmm", "property": "relaxed structure and formation energy", "method": {"name": "r²SCAN", "program": "dft", "known_error": "On magnetic metals in our tests, it missed measured formation enthalpies by 0.08 eV per atom and volumes by 2% on average. Its competing phases and elements may have used any of our builds. Put on one zero, their energies agreed within 0.13 meV per atom in nine of ten, but about one magnetic run in fifty ended in another state."}, "notes": ["A learned potential took the relaxation's first steps, and DFT finished it. No distortion of lower symmetry was looked for, except any that an order of spins or orbitals brings, so the crystal may be unstable against one.", "The hull is built from a list of measured and predicted phases of these elements, in the same method. Most of those were relaxed by a learned potential and then loosely by DFT, which in a few left the potential's cell as it was.", "In our tests the cohesive energies of 22 transition metals missed by 0.4 eV per atom on average, and a compound carries its elements' errors in proportion.", "The states at the Fermi level are averaged over about 0.1 eV.", "Our list of phases has no other structure of this formula, so none was compared.", "r²SCAN puts the magnetic metals Cr, Fe and Co too low in energy beside many of their compounds, so one that has been made can seem unstable, most of all where that element is among its competing phases. In our tests, the formation energies of CoSb, Co₂P, Zr₂Co, HfCo₂, FeGe, FeSi and Cr₃Si lay about 0.1 to 0.2 eV per atom above measured ones, but those of Pt's alloys with Cr or Fe (CrPt₃, FePt, FePt₃ and Fe₃Pt) lay about as far below.", "r²SCAN can give a metal moments that are too large, or that the real one lacks, and can choose the wrong order."], "values": {"formation_energy_eV_per_atom": -0.249, "energy_above_hull_meV_per_atom": 24, "cohesive_energy_eV_per_atom": 5.55, "band_gap_eV": 0.0, "states_at_fermi_level_per_eV_per_atom": 0.19, "unenhanced_sommerfeld_coefficient_mJ_per_K2_per_mol_of_atoms": 0.44, "density_g_per_cm3": 4.58, "volume_Å3_per_atom": 7.89, "magnetic_order": "ferromagnetic", "kind_of_order_is_decided_in_this_method": true, "net_moment_μB_per_formula_unit": 3.5, "dimensions_of_bonding": 3, "is_polar": false, "nearest_neighbours_Å": {"B–B": 1.7, "Cr–B": 2.31, "Al–B": 2.32}, "neighbours": {"Cr": "12 B at 2.31 Å, 3 Al at 2.97 Å and 3 Cr at 2.97 Å", "Al": "12 B at 2.32 Å", "B": "3 B (1 at 1.70 and 2 at 1.72 Å), 4 Cr at 2.31 Å and 2 Al at 2.32 Å"}, "shortest_distances_of_other_pairs_Å": {"Al–Al": 3.11}, "lowest_mixture_of_other_formulas": [{"formula": "CrB4", "space_group": "Pnnm", "share_of_atoms": 0.741, "formation_energy_eV_per_atom": -0.271, "structure_is_from": "the Materials Project"}, {"formula": "Cr2AlB2", "space_group": "Cmmm", "share_of_atoms": 0.185, "formation_energy_eV_per_atom": -0.391, "structure_is_from": "the Materials Project"}, {"formula": "Al", "share_of_atoms": 0.074}], "energy_above_that_mixture_meV_per_atom": 24}, "structure": {"cell": {"a": 5.137, "c": 3.108}, "sites": [["Cr", "2c", "1/3", "2/3", 0], ["Al", "1a", 0, 0, 0], ["B", "6k", 0.3343, 0, 0.5]], "relaxed_in": "r²SCAN", "before_relaxation": {"source": "a calculated one from the Alexandria database", "space_group": "P6/mmm", "cell": {"a": 5.147, "c": 3.095}, "sites": [["Cr", "2c", "1/3", "2/3", 0], ["Al", "1a", 0, 0, 0], ["B", "6k", 0.3341, 0, 0.5]]}}, "notes_on_the_results": {"notes": ["The formation energy is relative to antiferromagnetic bcc Cr, fcc Al and α-rhombohedral B.", "Its electrons could fill whole bands, but these overlap the next by at least 1.59 eV."]}, "run_times": {"relaxation_and_ground_state": ["The learned potential PET-OMat, first guess at the structure, which DFT may not use (9 atoms): 9 s on 4 vCPUs (AMD EPYC).", "r²SCAN single point, 9 runs (9 atoms): from 6 s (200 k-points, spin-polarised) to 14 s (1,600 k-points, spin-polarised) on 4 vCPUs (AMD EPYC), summing to 83 s.", "r²SCAN single point, 13 runs (spin-polarised): from 5 s (18 atoms, 448 k-points, light settings) to 15 s (18 atoms, 800 k-points) on 16 vCPUs (AMD EPYC), summing to 2.0 min.", "r²SCAN relaxation, 5 runs (spin-polarised): from 9 s (9 atoms, 588 k-points, 7 steps) to 20 s (36 atoms, 192 k-points, 6 steps) on 16 vCPUs (AMD EPYC), summing to 64 s.", "r²SCAN single point with band energies (9 atoms, 1,600 k-points, bands at 255 k-points, spin-polarised): 8 s on 16 vCPUs (AMD EPYC).", "Together these used 58 vCPU-minutes."]}}